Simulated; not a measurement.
{"formula": "Sc8Fe2Au", "space_group": "C2/m", "property": "relaxed structure and formation energy", "method": {"name": "r²SCAN", "program": "our DFT code", "known_error": "On magnetic metals in our tests, it missed measured formation enthalpies by 0.08 eV per atom and volumes by 2% on average. Its competing phases and elements may have used any of our builds. Put on one zero, their energies agreed within 0.13 meV per atom in nine of ten, but about one magnetic run in fifty ended in another state."}, "notes": ["A learned potential took the relaxation's first steps, and DFT finished it. No distortion of lower symmetry was looked for, except any that an order of spins or orbitals brings, so the crystal may be unstable against one.", "The values with spin–orbit coupling rest on a further run, with no atom moved and the spins started along c. All the others leave it out. In our tests on six compounds, our DFT code and VASP differed by 0.01 eV per atom on average in the coupling's effect on the formation energy.", "The hull is built from a list of measured and predicted phases of these elements, in the same method. Most of those were relaxed by a learned potential and then loosely by DFT, which in a few left the potential's cell as it was.", "In our tests the cohesive energies of 22 transition metals missed by 0.4 eV per atom on average, and a compound carries its elements' errors in proportion.", "The states at the Fermi level are averaged over about 0.1 eV.", "A label such as Sc1 counts that element's sites, in the structure's order.", "The formation energy is relative to hcp Sc (ferromagnetic in r²SCAN, unlike the real metal; the moments lower that metal by about 40 meV per Sc atom), ferromagnetic bcc Fe and fcc Au.", "Our list of phases has no other structure of this formula, so none was compared.", "r²SCAN puts the magnetic metals Cr, Fe and Co too low in energy beside many of their compounds, so one that has been made can seem unstable, most of all where that element is among its competing phases. In our tests, the formation energies of CoSb, Co₂P, Zr₂Co, HfCo₂, FeGe, FeSi and Cr₃Si lay about 0.1 to 0.2 eV per atom above measured ones, but those of Pt's alloys with Cr or Fe (CrPt₃, FePt, FePt₃ and Fe₃Pt) lay about as far below.", "r²SCAN can give a metal moments that are too large, or that the real one lacks, and can choose the wrong order."], "caution": "Some of these results are doubtful; see the notes after them.", "structure": {"cell": {"a": 8.017, "b": 12.107, "c": 4.955, "beta": 105.76}, "sites": [["Sc", "4g", 0, 0.234, 0], ["Sc", "4i", 0.3725, 0, 0.1918], ["Sc", "8j", 0.1974, 0.1321, 0.5888], ["Fe", "4h", 0, 0.3151, 0.5], ["Au", "2a", 0, 0, 0]], "relaxed_in": "r²SCAN", "before_relaxation": {"source": "a calculated one from the Alexandria database", "space_group": "C2/m", "cell": {"a": 7.982, "b": 11.837, "c": 4.975, "beta": 104.52}, "sites": [["Sc", "4g", 0, 0.2412, 0], ["Sc", "4i", 0.3752, 0, 0.1911], ["Sc", "8j", 0.196, 0.1336, 0.5844], ["Fe", "4h", 0, 0.316, 0.5], ["Au", "2a", 0, 0, 0]]}}, "values": {"formation_energy_eV_per_atom": -0.077, "energy_above_hull_meV_per_atom": 162, "cohesive_energy_eV_per_atom": 4.17, "band_gap_eV": 0.0, "states_at_fermi_level_per_eV_per_atom": 0.68, "unenhanced_sommerfeld_coefficient_mJ_per_K2_per_mol_of_atoms": 1.61, "density_g_per_cm3": 4.8, "volume_Å3_per_atom": 21.04, "magnetic_order": "antiferromagnetic", "kind_of_order_is_decided_in_this_method": true, "net_moment_μB_per_formula_unit": 0.0, "formation_energy_with_spin_orbit_eV_per_atom": -0.088, "band_gap_with_spin_orbit_eV": 0.0, "states_at_fermi_level_with_spin_orbit_per_eV_per_atom": 0.7, "dimensions_of_bonding": 3, "is_polar": false, "nearest_neighbours_Å": {"Sc–Fe": 2.66, "Sc–Au": 2.83}, "neighbours": {"Sc1": "2 Fe at 2.66 Å, 1 Au at 2.83 Å and 8 Sc (6 at 3.15 to 3.17 and 2 at 3.58 Å)", "Sc2": "2 Fe at 2.75 Å, 1 Au at 2.88 Å and 10 Sc at 3.15 to 3.69 Å", "Sc3": "2 Fe at 2.66 and 2.69 Å (107° apart), 9 Sc at 3.05 to 3.69 Å and 2 Au at 3.31 and 3.33 Å", "Fe": "8 Sc (4 at 2.66, 2 at 2.69 and 2 at 2.75 Å) [square antiprism]", "Au": "12 Sc (4 at 2.83 to 2.88 and 8 at 3.31 to 3.33 Å) [cuboctahedron]"}, "lowest_mixture_of_other_formulas": [{"formula": "Sc", "share_of_atoms": 0.455}, {"formula": "Sc2Au", "space_group": "Pnma", "share_of_atoms": 0.273, "formation_energy_eV_per_atom": -0.715, "structure_is_from": "the Materials Project"}, {"formula": "ScFe2", "space_group": "Fd-3m", "share_of_atoms": 0.273, "formation_energy_eV_per_atom": -0.164, "structure_is_from": "the Materials Project"}], "energy_above_that_mixture_meV_per_atom": 162}, "notes_on_the_results": {"notes": ["In a separate calculation of its elastic constants at 0 K, a strain lowered the structure's energy, so it came out mechanically unstable. These values are for it undistorted."]}, "run_times": {"relaxation_and_ground_state": ["The learned potential PET-OMat, first guess at the structure, which DFT may not use (11 atoms): 9 s on 4 vCPUs (AMD EPYC).", "Our DFT code, r²SCAN single point, 2 runs (11 atoms): 12 s (45 k-points, spin-polarised) and 12 s (160 k-points, light settings) on 4 vCPUs (AMD EPYC).", "Our DFT code, r²SCAN single point, 22 runs (spin-polarised): from 7 s (11 atoms, 160 k-points, light settings) to 58 s (22 atoms, 192 k-points) on 16 vCPUs (AMD EPYC), summing to 10 min.", "Our DFT code, r²SCAN relaxation, 2 runs (spin-polarised): 57 s (11 atoms, 200 k-points, 7 steps) and 95 s (22 atoms, 80 k-points, 6 steps) on 16 vCPUs (AMD EPYC).", "Our DFT code, r²SCAN single point, 3 runs (11 atoms, spin-polarised, light settings): from 25 s (144 k-points) to 31 s (150 k-points) on 16 vCPUs (AMD EPYC), summing to 82 s.", "Our DFT code, r²SCAN single point with band energies (22 atoms, 192 k-points, bands at 162 k-points, spin-polarised): 2.3 min on 16 vCPUs (AMD EPYC).", "Our DFT code, r²SCAN single point with density of states (22 atoms, 36 k-points, 288-point k-mesh for the density of states, spin-polarised): 59 s on 16 vCPUs (AMD EPYC).", "Our DFT code, r²SCAN+SOC single point with density of states (22 atoms, 36 k-points, 288-point k-mesh for the density of states): 2.5 min on 16 vCPUs (AMD EPYC).", "Together these used 5.3 vCPU-hours."]}}